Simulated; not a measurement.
{"series": "Fe through sheets with one metal vacancy", "what_changes": "the sheet", "about": "These values are gathered from the members' own records, and the series may have further members that aren't given here. A pair of members is compared in the methods that have both. The methods disagree on it if two put it in opposite orders, each by more than any stated margin, and it's otherwise too close to tell if one is within that margin. Signs are counted likewise. A percentage is null where the mean size is within the margin. Agreement between methods doesn't show that they're right.", "quantities": [{"quantity": "the barrier for one neutral atom to pass through, from where it lands on the upper face (0 where it falls into the opening; a low one can hide a deep trap, as it leaves out the energy to get away), in eV", "methods_and_checks": ["Plane-wave PAW DFT in our DFT code, on a neutral, free-standing sheet. r²SCAN+rVV10 (in TaS₂ and NbS₂, rev-vdW-DF2) relaxed the minima and paths, which the learned potential PET-MAD-S 1.6 proposed, and the other functionals are single points at its structures. The barriers are unchecked, as we found no measured one for a metal's passage through a known opening. Against related measurements, mostly on supported sheets or bulk crystals, r²SCAN+rVV10 missed two of our marks. Taking a top under the free atom's energy plus 0.3 eV as passable, it gave 4 of 5 reported outcomes (3 of them inferred with DFT's help), but not the only one that was blocked, Au at bilayer silica. For K on graphene it gave a binding 46% (0.46 eV) stronger, and a height just over 7% lower, than those on graphite, against marks of 25% and 7%. It met our marks on 6 bond lengths in graphene's holes (1.2% off on average; 4 are EXAFS fits of N-doped carbon powders) and on adatoms' sites and magnetism (5 of 6 right, but not Co's site). The search can miss a lower path or minimum. A second one, with other random starts and twice the effort, moved 5 of 58 random cases' barriers by over 0.1 eV: one down by 0.4 eV (53%), and four up by 8 to 14%. Another learned potential led DFT to a barrier over 0.1 eV lower in 2 of 27 (by 4 to 5%), and to such a deeper minimum in 1 of 28 (by 7% of its binding). Cells about twice as large moved 10 barriers by 0.05 eV on average (1.5% of their mean, but 45% of the smallest), and their binding energies by up to 7%, though the cases that depend most on the k-mesh weren't among them. In 4 cases VASP, on the same structures, differed by up to 0.02 eV in the barrier (at most 8%) and up to 0.13 eV in the binding energy (29% of that one)."], "members": [{"member": "monolayer 1H-MoSe₂", "note": "From above the atom relaxes as far as it does from below, so no barrier was found on the way in. What holds it back is the depth of its minimum. In r²SCAN+rVV10 the opening holds the atom 6.4 eV more tightly than the perfect sheet does, so getting away costs more than passing.", "r²SCAN+rVV10": 0.0}, {"member": "monolayer 1H-MoS₂", "note": "From above the atom relaxes as far as it does from below, so no barrier was found on the way in. What holds it back is the depth of its minimum. In r²SCAN+rVV10 the opening holds the atom 6.8 eV more tightly than the perfect sheet does, so getting away costs more than passing.", "r²SCAN+rVV10": 0.0}, {"member": "monolayer 1H-MoTe₂", "note": "From above the atom relaxes as far as it does from below, so no barrier was found on the way in. What holds it back is the depth of its minimum. In r²SCAN+rVV10 the opening holds the atom 5.3 eV more tightly than the perfect sheet does, so getting away costs more than passing.", "r²SCAN+rVV10": 0.0}, {"member": "monolayer 1H-TaS₂", "note": "From above the atom relaxes as far as it does from below, so no barrier was found on the way in. What holds it back is the depth of its minimum. Another drop stopped further out, at a height of 1.9 Å and 3.8 eV higher in rev-vdW-DF2, and the hop in from there wasn't climbed. In rev-vdW-DF2 the opening holds the atom 4.5 eV more tightly than the perfect sheet does, so getting away costs more than passing.", "rev-vdW-DF2": 0.0}, {"member": "monolayer 1H-WSe₂", "note": "From above the atom relaxes as far as it does from below, so no barrier was found on the way in. What holds it back is the depth of its minimum. In r²SCAN+rVV10 the opening holds the atom 6.5 eV more tightly than the perfect sheet does, so getting away costs more than passing.", "r²SCAN+rVV10": 0.0}, {"member": "monolayer 1H-WS₂", "note": "From above the atom relaxes as far as it does from below, so no barrier was found on the way in. What holds it back is the depth of its minimum. In r²SCAN+rVV10 the opening holds the atom 6.8 eV more tightly than the perfect sheet does, so getting away costs more than passing.", "r²SCAN+rVV10": 0.0}, {"member": "monolayer 1T-PtSe₂", "note": "From above the atom relaxes as far as it does from below, so no barrier was found on the way in. What holds it back is the depth of its minimum. Another drop stopped further out, at a height of 1.7 Å and 1.9 eV higher in r²SCAN+rVV10, and the hop in from there wasn't climbed. From below, another drop stopped further out, at a height of -1.2 Å and 3.1 eV higher in r²SCAN+rVV10, and the hop in from there wasn't climbed. In r²SCAN+rVV10 the opening holds the atom 5.5 eV more tightly than the perfect sheet does, so getting away costs more than passing. The finer k-mesh moved r²SCAN+rVV10's binding energy from 7.19 to 7.63 eV, so it probably depends on the cell's size too.", "r²SCAN+rVV10": 0.0}]}, {"quantity": "the atom's binding energy in the deepest minimum that was found at the opening with the sheet's atoms in their places, from the free atom (positive where it binds), in eV", "methods_and_checks": ["Plane-wave PAW DFT in our DFT code, on a neutral, free-standing sheet. r²SCAN+rVV10 (in TaS₂ and NbS₂, rev-vdW-DF2) relaxed the minima and paths, which the learned potential PET-MAD-S 1.6 proposed, and the other functionals are single points at its structures. The barriers are unchecked, as we found no measured one for a metal's passage through a known opening. Against related measurements, mostly on supported sheets or bulk crystals, r²SCAN+rVV10 missed two of our marks. Taking a top under the free atom's energy plus 0.3 eV as passable, it gave 4 of 5 reported outcomes (3 of them inferred with DFT's help), but not the only one that was blocked, Au at bilayer silica. For K on graphene it gave a binding 46% (0.46 eV) stronger, and a height just over 7% lower, than those on graphite, against marks of 25% and 7%. It met our marks on 6 bond lengths in graphene's holes (1.2% off on average; 4 are EXAFS fits of N-doped carbon powders) and on adatoms' sites and magnetism (5 of 6 right, but not Co's site). The search can miss a lower path or minimum. A second one, with other random starts and twice the effort, moved 5 of 58 random cases' barriers by over 0.1 eV: one down by 0.4 eV (53%), and four up by 8 to 14%. Another learned potential led DFT to a barrier over 0.1 eV lower in 2 of 27 (by 4 to 5%), and to such a deeper minimum in 1 of 28 (by 7% of its binding). Cells about twice as large moved 10 barriers by 0.05 eV on average (1.5% of their mean, but 45% of the smallest), and their binding energies by up to 7%, though the cases that depend most on the k-mesh weren't among them. In 4 cases VASP, on the same structures, differed by up to 0.02 eV in the barrier (at most 8%) and up to 0.13 eV in the binding energy (29% of that one)."], "members": [{"member": "monolayer 1H-MoSe₂", "r²SCAN+rVV10": 8.09, "HSE06+rVV10": 7.08, "rev-vdW-DF2": 8.49, "RPBE": 7.55}, {"member": "monolayer 1H-MoS₂", "r²SCAN+rVV10": 8.89, "HSE06+rVV10": 7.97, "rev-vdW-DF2": 9.19, "RPBE": 8.2}, {"member": "monolayer 1H-MoTe₂", "r²SCAN+rVV10": 6.84, "HSE06+rVV10": 5.87, "rev-vdW-DF2": 7.31, "RPBE": 6.45}, {"member": "monolayer 1H-TaS₂", "rev-vdW-DF2": 8.8, "r²SCAN+rVV10": 8.22, "RPBE": 7.94}, {"member": "monolayer 1H-WSe₂", "r²SCAN+rVV10": 7.77, "HSE06+rVV10": 7.39, "rev-vdW-DF2": 7.56, "RPBE": 6.79}, {"member": "monolayer 1H-WS₂", "r²SCAN+rVV10": 8.41, "HSE06+rVV10": 8.01, "rev-vdW-DF2": 8.29, "RPBE": 7.44}, {"member": "monolayer 1T-PtSe₂", "note": "The finer k-mesh moved r²SCAN+rVV10's binding energy from 7.19 to 7.63 eV, so it probably depends on the cell's size too.", "r²SCAN+rVV10": 7.63, "HSE06+rVV10": 6.85, "rev-vdW-DF2": 7.2, "RPBE": 6.48}], "agreement": {"margin": 0.1, "all methods": {"on_each_member's_sign": {"agree": 7, "disagree": 0}, "on_each_pair's_order": {"agree": 16, "disagree": 4, "too_close_to_tell": 1}}, "rev-vdW-DF2 against r²SCAN+rVV10": {"on_each_member's_sign": {"agree": 7, "disagree": 0}, "on_each_pair's_order": {"agree": 18, "disagree": 3}, "mean_difference": 0.141, "mean_absolute_difference_as_percent_of_the_mean_size": 4.5, "mean_absolute_difference_in_changes_between_members_as_percent_of_their_mean_size": 60.2}, "RPBE against r²SCAN+rVV10": {"on_each_member's_sign": {"agree": 7, "disagree": 0}, "on_each_pair's_order": {"agree": 18, "disagree": 2, "too_close_to_tell": 1}, "mean_difference": -0.714, "mean_absolute_difference_as_percent_of_the_mean_size": 9.0, "mean_absolute_difference_in_changes_between_members_as_percent_of_their_mean_size": 51.7}, "HSE06+rVV10 against r²SCAN+rVV10": {"on_each_member's_sign": {"agree": 6, "disagree": 0}, "on_each_pair's_order": {"agree": 13, "disagree": 1, "too_close_to_tell": 1}, "mean_difference": -0.743, "mean_absolute_difference_as_percent_of_the_mean_size": 9.4, "mean_absolute_difference_in_changes_between_members_as_percent_of_their_mean_size": 38.7}}}]}